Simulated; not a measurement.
{"formula": "AuTaS3", "space_group": "Pnma", "property": "Mössbauer parameters", "of": {"nucleus": "197Au"}, "method": {"name": "r²SCAN", "program": "dft", "known_error": "Those of linear gold(I) were 11 to 38% too small, and those of square-planar gold(III) up to 1.9 mm/s off, most of all where the measured one is near zero."}, "notes": ["Spin–orbit coupling is left out, which can move the gradients at and beside Au and Ta. In our tests it moved some heavy elements' by next to nothing, and Bi's in Bi₂Se₃ by over half."], "caution": "The crystal's structure or ground state is in some doubt; see the notes after the results.", "structure": {"cell": {"a": 10.029, "b": 3.566, "c": 12.223}, "sites": [["Au", "4c", 0.2481, 0.25, 0.2211], ["Ta", "4c", 0.3876, 0.25, 0.8759], ["S", "4c", 0.2705, 0.25, 0.4222], ["S", "4c", 0.4329, 0.25, 0.0943], ["S", "4c", 0.4266, 0.25, 0.6914]], "relaxed_in": "r²SCAN", "starting_structure": "a calculated one from the Open Quantum Materials Database"}, "values": {"sites": {"Au": {"isomer_shift_mm_per_s": null, "quadrupole_splitting_mm_per_s": -1.7, "Vzz_1e21_V_per_m2": -15.7, "asymmetry": 0.37, "Vzz_axis": "towards a neighbouring S"}}}, "ground_state": {"method": "r²SCAN", "program": "dft", "energy_above_hull_meV_per_atom": 84, "magnetic_order": "none"}, "notes_on_the_results": {"notes": ["The parameters are for atoms at rest. Velocities are for the γ ray of 77.3 keV. The splitting has the sign of eQVzz, for the ground level's tabulated quadrupole moment Q of +547 mb (Stone, IAEA, INDC(NDS)-0833, 2021).", "At Au the isomer shift comes out as −1.23 mm/s.", "By Löwdin's projections in the DFT code, Au's d orbitals hold 9.62 electrons, and dxy + dx²−y² − (dxz + dyz)/2 − dz² is −0.02, with z along the axis of Vzz. These counts move charge from anions to cations, so they compare only between sites with like neighbours, and to about 0.03 electron. A positive imbalance makes Vzz more positive, but uneven p orbitals, which aren't counted, often outweigh it.", "The isomer shift is against a source in Pt, from the density at the nucleus by a straight line that is fitted to the measured shifts of 12 sites. It misses those by nearly a fifth of their range, so the shift isn't given as a value.", "The remaining notes are on the crystal's structure and ground state.", "Another structure of this formula, one built by analogy with a form of AgTaS₃, in space group Cmcm, lies 42 meV per atom below the crystal.", "In r²SCAN, a gap as narrow as this crystal's is often half the real one, or less."]}, "run_times": {"this_property": ["r²SCAN single point with electric field gradients (20 atoms, 108 k-points): 32 s on 4 vCPUs (Intel Xeon).", "r²SCAN single point (20 atoms, 108 k-points): 22 s on 16 vCPUs (Intel Xeon).", "Together these used 8.0 vCPU-minutes."]}}